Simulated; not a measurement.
{"formula": "Au(AsF6)F", "space_group": "P2_1/c", "property": "relaxed structure and formation energy", "method": {"name": "r²SCAN+rVV10", "program": "dft", "known_error": "On crystals of molecules or chains in our tests, it missed measured formation enthalpies by 0.07 eV per atom and volumes by 3% on average; but in 131 F-rich crystals, r²SCAN+rVV10, mostly without a U, made every volume smaller than the measured one, by 6% on average. Its competing phases and elements may have used any of our builds. Put on one zero, their energies agreed within 0.13 meV per atom in nine of ten, but about one magnetic run in fifty ended in another state."}, "notes": ["A learned potential took the relaxation's first steps, and DFT finished it. No distortion of lower symmetry was looked for, except any that an order of spins or orbitals brings, so the crystal may be unstable against one.", "The values with spin–orbit coupling rest on a further run, with no atom moved and the spins started along c. All the others leave it out.", "The hull is built from a list of measured and predicted phases of these elements, in the same method. Most of those were relaxed by a learned potential and then loosely by DFT, which in a few left the potential's cell as it was.", "In our tests the cohesive energies of 22 transition metals missed by 0.4 eV per atom on average, and a compound carries its elements' errors in proportion.", "A label such as F1 counts that element's sites, in the structure's order.", "The formation energy is relative to fcc Au, grey As and F₂ molecules.", "Without a U, the gap in r²SCAN+rVV10 of a compound with moments on an open d shell can be several times too narrow.", "With spin–orbit coupling a gap in r²SCAN+rVV10 is usually too narrow, so it needn't be nearer the real one than the gap without.", "r²SCAN+rVV10 can choose the wrong magnetic order, or give one to a crystal that really has none."], "caution": "Some of these results are doubtful; see the notes after them.", "values": {"formation_energy_eV_per_atom": -1.851, "energy_above_hull_meV_per_atom": 10, "cohesive_energy_eV_per_atom": 3.3, "band_gap_eV": 1.29, "gap_is_direct": true, "least_direct_gap_eV": 1.29, "density_g_per_cm3": 5.18, "volume_Å3_per_atom": 14.43, "magnetic_order": "antiferromagnetic", "kind_of_order_is_decided_in_this_method": true, "net_moment_μB_per_formula_unit": 0.0, "formation_energy_with_spin_orbit_eV_per_atom": -1.851, "band_gap_with_spin_orbit_eV": 1.08, "dimensions_of_bonding": 1, "is_polar": false, "nearest_neighbours_Å": {"As–F": 1.7, "Au–F": 2.06}, "neighbours": {"Au": "7 F (4 at 2.06 to 2.22 and 3 at 2.76 to 2.89 Å) [AuF₄ square; 2 more F at 2.99 to 3.07 Å]", "As": "6 F at 1.70 to 1.82 Å [AsF₆ octahedron, angles 86 to 94°]", "F1 and F6": "1 As at 1.70 to 1.72 Å and 1 Au at 2.76 to 2.83 Å (As–F–Au 137 to 146°)", "F2 and F3": "1 As at 1.81 to 1.82 Å and 1 Au at 2.21 to 2.22 Å (As–F–Au 124 to 127°)", "F4": "2 Au at 2.06 Å (141° apart)", "F5 and F7": "1 As at 1.70 to 1.72 Å"}, "shortest_distances_of_other_pairs_Å": {"Au–Au": 3.88}, "lowest_mixture_of_other_formulas": [{"formula": "Au(AsF6)2", "space_group": "P-1", "share_of_atoms": 0.556, "formation_energy_eV_per_atom": -2.026, "structure_is_by_analogy": true}, {"formula": "Au3(AsF6)2F6", "space_group": "P2_1/c", "share_of_atoms": 0.426, "formation_energy_eV_per_atom": -1.727, "structure_is_by_analogy": true}, {"formula": "Au", "share_of_atoms": 0.018}], "energy_above_that_mixture_meV_per_atom": 10}, "structure": {"cell": {"a": 7.617, "b": 9.365, "c": 7.751, "beta": 110}, "sites": [["Au", "4e", 0.1888, 0.2508, 0.39], ["As", "4e", 0.3272, 0.5546, 0.1897], ["F", "4e", 0.1755, 0.6973, 0.1341], ["F", "4e", 0.1702, 0.0255, 0.7944], ["F", "4e", 0.1792, 0.0263, 0.4769], ["F", "4e", 0.1766, 0.177, 0.1362], ["F", "4e", 0.4546, 0.6268, 0.3962], ["F", "4e", 0.4634, 0.626, 0.0773], ["F", "4e", 0.4507, 0.1025, 0.7349]], "relaxed_in": "r²SCAN+rVV10", "before_relaxation": {"source": "a guess, made by putting other elements into another crystal's structure, and relaxing or resizing it with learned potentials", "space_group": "P2_1/c", "cell": {"a": 7.586, "b": 9.81, "c": 7.955, "beta": 103.74}, "sites": [["Au", "4e", 0.2134, 0.2481, 0.4204], ["As", "4e", 0.3233, 0.5469, 0.2048], ["F", "4e", 0.1581, 0.671, 0.1619], ["F", "4e", 0.1746, 0.0441, 0.8186], ["F", "4e", 0.1951, 0.0377, 0.5084], ["F", "4e", 0.1959, 0.1959, 0.1656], ["F", "4e", 0.4314, 0.6217, 0.3951], ["F", "4e", 0.4518, 0.6268, 0.0844], ["F", "4e", 0.462, 0.0936, 0.7402]]}}, "notes_on_the_results": {"notes": ["Through its 7 F, Au shares corners with 2 Au and 5 As. Through its 6 F, As shares corners with 5 Au.", "The strongest bonds, judged by their lengths, form chains, and the shortest contact between those is F–F at 2.70 Å.", "Learned potentials relaxed some other structures of this formula and put them higher, and DFT didn't calculate them, so one may still be lower. The nearest is in space group Imma, and is estimated to lie about 15 meV per atom higher.", "The relaxed crystal is itself among the listed phases, one built by analogy with a form of HgAsF₇.", "The band gap is direct, at the zone-boundary point k = (0, 0, 0.5). The valence bands are as high at the zone-boundary point k = (0.5, 0, −0.5), to within 0.01 eV. Here k is in the reciprocal axes of the conventional cell.", "Its band edges weren't searched for again with spin–orbit coupling, so its gap with that may be too wide."]}, "run_times": {"relaxation_and_ground_state": ["The learned potential PET-MAD, first guess at the structure, which DFT may not use (36 atoms): 14 s on 4 vCPUs (Intel Xeon).", "r²SCAN+rVV10 single point, 35 runs: from 8 s (36 atoms, 40 k-points, light settings) to 59 s (36 atoms, 45 k-points, spin-polarised, light settings) on 16 vCPUs (AMD EPYC), summing to 14 min.", "r²SCAN+rVV10 relaxation, 12 runs: from 24 s (36 atoms, 20 k-points, spin-polarised, 2 steps) to 2.9 min (72 atoms, 24 k-points, spin-polarised, 12 steps) on 16 vCPUs (AMD EPYC), summing to 12 min.", "r²SCAN+rVV10 single point (36 atoms, 45 k-points, spin-polarised, light settings): 2.5 min on 16 vCPUs (AMD EPYC).", "r²SCAN+rVV10 single point with band energies, 3 runs (36 atoms, spin-polarised): from 15 s (16 k-points, bands at 11 k-points) to 1.9 min (72 k-points, bands at 70 k-points) on 16 vCPUs (AMD EPYC), summing to 3.3 min.", "r²SCAN+rVV10+SOC single point with band energies (36 atoms, 16 k-points, bands at 11 k-points): 62 s on 16 vCPUs (AMD EPYC).", "Together these used 8.6 vCPU-hours."]}}